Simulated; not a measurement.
{"formula": "Sr3ScRhO6", "space_group": "R-3c", "property": "Seebeck coefficient against doping and temperature", "of": {"carriers": "holes"}, "method": {"name": "Boltzmann equation at a constant relaxation time, on HSE06's bands with spin–orbit coupling, as our own script fitted them to its levels and r²SCAN's", "program": "The DFT code and BoltzTraP2 26.3.1"}, "notes": ["BoltzTraP2 interpolated the bands from 71 k-points that symmetry leaves distinct, and misses further points near the edges by about 2 meV.", "Each mass is that of one parabolic band with as many holes and the same conductivity or Seebeck coefficient.", "The values without an axis are for grains of all orientations side by side.", "While one sign of carrier conducts, the coefficient depends on how the relaxation time changes with energy, and not on its length. The second set of values has scattering in proportion to the density of states, which in doped crystals missed measurements by more, nearly always falling short, and sometimes had the wrong sign.", "Doping only moves the Fermi level in the static crystal's bands, which is crude at 10²¹ per cm³. Phonon drag and polarons are left out, and whether the crystal can be so doped or so heated isn't calculated.", "The remaining notes are on the crystal's structure and ground state.", "In our tests on compounds of Rh, Ir, Pd, Pt or Au with oxygen or a halogen, the gap in r²SCAN was typically 30 to 50% narrower than HSE06's, which may itself be too wide."], "caution": "Some of these results are doubtful; see the notes after them.", "values": {"net_doping_per_cm3": [1e+18, 1e+19, 1e+20, 1e+21], "seebeck_coefficient_microvolt_per_K": {"300 K": [638, 441, 254, 110], "600 K": [746, 548, 351, 164], "900 K": [798, 599, 401, 208]}, "seebeck_coefficient_with_scattering_by_density_of_states_microvolt_per_K": {"300 K": [547, 350, 164, 20], "600 K": [664, 466, 270, 89], "900 K": [728, 530, 333, 142]}, "seebeck_coefficient_by_axis_microvolt_per_K": {"a": {"300 K": [613, 416, 227, 88], "600 K": [733, 535, 339, 160], "900 K": [800, 601, 404, 215]}, "c": {"300 K": [655, 458, 270, 120], "600 K": [753, 554, 357, 166], "900 K": [797, 598, 400, 204]}}, "conductivity_over_relaxation_time_1e18_per_ohm_m_s": {"300 K": [0.0096, 0.096, 0.92, 6.7], "600 K": [0.0054, 0.054, 0.53, 4.4], "900 K": [0.0035, 0.035, 0.34, 3.0]}, "conductivity_over_relaxation_time_by_axis_1e18_per_ohm_m_s": {"a": {"300 K": [0.0057, 0.057, 0.52, 3.0], "600 K": [0.0027, 0.027, 0.26, 2.0], "900 K": [0.0017, 0.017, 0.17, 1.4]}, "c": {"300 K": [0.017, 0.17, 1.7, 14], "600 K": [0.011, 0.11, 1.1, 9.1], "900 K": [0.0071, 0.071, 0.7, 6.2]}}, "fermi_level_below_the_valence_band_top_eV": {"300 K": [-0.12, -0.06, 0.0, 0.09], "600 K": [-0.33, -0.21, -0.09, 0.04], "900 K": [-0.56, -0.39, -0.21, -0.02]}, "conductivity_mass_in_electron_masses": {"300 K": [2.9, 2.9, 3.1, 4.2], "600 K": [5.2, 5.2, 5.3, 6.5], "900 K": [8.1, 8.1, 8.2, 9.3]}, "seebeck_mass_in_electron_masses": {"300 K": [3.1, 3.1, 3.2, 4.1], "600 K": [3.5, 3.5, 3.6, 3.5], "900 K": [3.5, 3.5, 3.5, 3.4]}, "highest_power_factor_over_relaxation_time_1e10_W_per_m_K2_s": {"300 K": 8.6, "600 K": 12, "900 K": 13}, "doping_at_that_power_factor_per_cm3": {"300 K": 6e+20, "600 K": 8e+20, "900 K": 1e+21}, "seebeck_coefficient_at_that_power_factor_microvolt_per_K": {"300 K": 135, "600 K": 185, "900 K": 208}, "gap_of_these_bands_eV": 4.21}, "structure": {"cell": {"a": 9.681, "c": 11.036}, "sites": [["Sr", "18e", 0.3695, 0, 0.25], ["Sc", "6a", 0, 0, 0.25], ["Rh", "6b", 0, 0, 0], ["O", "36f", 0.0206, 0.1733, 0.381]], "relaxed_in": "r²SCAN", "starting_structure": "a calculated one from the Materials Project"}, "ground_state": {"method": "r²SCAN", "program": "dft", "energy_above_hull_meV_per_atom": 0, "magnetic_order": "none"}, "notes_on_the_results": {"notes": ["The bands are r²SCAN's, corrected by a fit to HSE06's own levels at 36 k-points. Near the edges the fit misses a point that is left out of it by about 4 meV, on average.", "The bands have a gap of 4.21 eV, against a gap of 2.75 eV in r²SCAN with spin–orbit coupling.", "Within 0.3 eV of their top, the valence bands have maxima at Γ (one valley) and at a point near k = (0, 0.72, 0.23) (6 valleys, 0.29 eV lower). Here k is in the reciprocal axes of the conventional cell. Valleys with a barrier of under 15 meV between them count as one.", "The highest power factor is sought among the dopings of 10¹⁷ to 10²¹ per cm³ that give the coefficient the carriers' own sign, and leave the Fermi level within 0.5 eV of the gap. At 900 K it is still rising at one of those limits."], "on_the_method": {"known_error": "In our only tests with gaps over 1 eV in r²SCAN, on three oxides and TiCoSb, whose gaps reach 2.2 eV, it fell short of all 14 measured coefficients, typically by a third."}}, "run_times": {"this_property": ["r²SCAN+SOC single point with band energies, 4 runs (22 atoms, 32 k-points): from 16 s (bands at 7 k-points) to 60 s (bands at 73 k-points) on 16 vCPUs (AMD EPYC), summing to 2.0 min.", "Gaussian-process model of a hybrid's correction to the bands, 3 runs: 1 to 2 s each on 4 vCPUs (AMD EPYC), summing to 4 s.", "HSE06+SOC single point with band energies, 5 runs (22 atoms, 3×3×3 k-mesh, bands at 6 k-points, light settings): 1.8 to 2.6 min each on 32 vCPUs (AMD EPYC), summing to 10 min.", "BoltzTraP2, band interpolation and Boltzmann transport (22 atoms, 14 bands, 71 irreducible k-points): 5 s on 4 vCPUs (AMD EPYC).", "BoltzTraP2, band interpolation and search for valleys (22 atoms, 14 bands, 71 irreducible k-points): 3 s on 4 vCPUs (AMD EPYC).", "Together these used 6.0 vCPU-hours."]}}